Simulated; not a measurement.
{"formula": "Ni2Pt6Au", "space_group": "C2/m", "property": "magnetic ground state among collinear orders", "method": {"name": "r²SCAN", "program": "dft", "known_error": "On metals of V to Ni other than oxides and halides in our tests, it told rightly whether a magnet has a net moment or is an antiferromagnet in 82 of 96, made strong magnets' net moments 14% too large on average, and gave moments to 13 of 22 that have no magnetic order. Its competing phases and elements may have used any of our builds. Put on one zero, their energies agreed within 0.13 meV per atom in nine of ten, but about one magnetic run in fifty ended in another state."}, "notes": ["The moments are spins alone, and a site's is that within a sphere whose radius is about 0.4 of its atom's shortest bond.", "A label such as Pt1 counts that element's sites, in the structure's order.", "The values with spin–orbit coupling rest on a further run, with no atom moved and the spins started along c. All the others leave it out.", "Plain r²SCAN's moments in the antiferromagnetic metals that we tested were about right where the measured ones are large, but 1 to 2 μB too high where those are about 2 μB or less. Plain r²SCAN also gives moments, small or large, to many metals that have no magnetic order."], "caution": "Some of these results are doubtful; see the notes after them.", "values": {"magnetic_order": "antiferromagnetic", "kind_of_order_is_decided_in_this_method": true, "net_moment_μB_per_formula_unit": 0.0, "site_moments_μB": {"Ni": [1.21, -1.21], "Pt1": [0.12, -0.12], "Pt2": [0.05, -0.05], "Pt3": [0.21, -0.21]}, "with_spin_orbit": {"sizes_of_spin_moments_μB": {"Ni": 1.18, "Pt": {"from": 0.03, "to": 0.19}}}, "without_it_on_the_same_k_points": {"sizes_of_spin_moments_μB": {"Ni": 1.21, "Pt": {"from": 0.05, "to": 0.22}}}, "list_of_orders": [{"order": "the ground state's order (spins opposed in none of the Ni–Ni pairs at 2.67 Å, none at 4.84 Å and all at 6.96 Å)", "energy_meV_per_magnetic_atom": -11.5}, {"order": "spins opposed in none of the Ni–Ni pairs at 2.67 Å, all at 4.84 Å and all at 6.96 Å", "energy_meV_per_magnetic_atom": -9.1}, {"order": "parallel spins", "energy_meV_per_magnetic_atom": 0}, {"order": "spins opposed in none of the Ni–Ni pairs at 2.67 Å, all at 4.84 Å and none at 6.96 Å", "energy_meV_per_magnetic_atom": 7.4}, {"order": "spins opposed in all of the Ni–Ni pairs at 2.67 Å, none at 4.84 Å and all at 6.96 Å", "energy_meV_per_magnetic_atom": 23}]}, "structure": {"cell": {"a": 13.68, "b": 2.753, "c": 9.349, "beta": 130.73}, "sites": [["Ni", "4i", 0.3319, 0, 0.6605], ["Pt", "4i", 0.0278, 0, 0.7328], ["Pt", "4i", 0.2961, 0, 0.9241], ["Pt", "4i", 0.3578, 0, 0.4073], ["Au", "2a", 0, 0, 0]], "relaxed_in": "r²SCAN", "starting_structure": "a calculated one from the Alexandria database"}, "ground_state": {"method": "r²SCAN", "program": "dft", "energy_above_hull_meV_per_atom": 55}, "notes_on_the_results": {"notes": ["By their coarse meshes of k-points, the list's energies can be several meV off.", "Spins are parallel out to 5.56 Å, and opposed in all of the Ni–Ni pairs at 6.94 Å and in all at 6.98 Å.", "This is the lowest state found from 14 collinear starts. The list's distances and energies, per Ni, are from rougher runs with fewer k-points, on the structure relaxed from parallel spins. With the two compared states relaxed and with the full k-points, this state lies 13.5 meV per Ni below parallel spins. The list leaves out further states, from +24 up."]}}